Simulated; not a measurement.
{"formula": "Sr2CrNpO6", "space_group": "I4/m", "property": "a calculation that gave no result", "of": {"calculation": "an absorption spectrum", "settings": {"gap": "HSE06", "wavelength": 589, "thickness": 500}}, "method": {"name": "an absorption spectrum, for the crystal as relaxed in r²SCAN+U (U = 1 eV on Cr)", "program": "dft"}, "notes": ["The remaining notes are on the crystal's structure and ground state.", "A partly filled 5f shell has several states in r²SCAN, and a calculation can end in one that is up to 0.1 eV per atom above the lowest, with another gap and another ranking of the magnetic orders.", "The ground state's moments on neptunium are the spins alone, without the orbital moments that spin–orbit coupling brings. The real moments on neptunium, and their order, may be quite different, or they may vanish.", "r²SCAN puts the filled 5f levels of neptunium too high and the empty ones too low, so the real gap may be much wider than r²SCAN's, as it was by 1.5 to 2 eV in our tests of three dioxides.", "With spin–orbit coupling a gap in r²SCAN+U is usually too narrow, so it needn't be nearer the real one than the gap without.", "r²SCAN+U can choose the wrong magnetic order, or give one to a crystal that really has none."], "caution": "The crystal's structure or ground state is in some doubt; see the notes after the results.", "structure": {"cell": {"a": 5.674, "c": 8.324}, "sites": [["Sr", "4d", 0, 0.5, 0.25], ["Cr", "2a", 0, 0, 0], ["Np", "2b", 0, 0, 0.5], ["O", "4e", 0, 0, 0.2389], ["O", "8h", 0.1917, 0.2951, 0]], "relaxed_in": "r²SCAN+U (U = 1 eV on Cr)", "starting_structure": "a calculated one, made by putting other elements into a structure from the Materials Project or the Crystallography Open Database and relaxing it with the learned potential PET-OMat"}, "ground_state": {"method": "r²SCAN+U", "program": "dft", "energy_above_hull_meV_per_atom": 11, "magnetic_order": "antiferromagnetic"}, "notes_on_the_results": {"notes": ["The electrons settled in another state when the spectrum was calculated.", "The remaining notes are on the crystal's structure and ground state.", "In its magnetic order, a distortion strains the crystal by up to 0.2%, which is averaged out in the structure that is given."]}, "run_times": {"this_calculation": ["HSE06 single point with band energies, 2 runs (20 atoms, 30 k-points, bands at 5 k-points, spin-polarised): 7.8 to 11 min each on 16 vCPUs (Intel Xeon).", "PBEsol+U single point, 2 runs (20 atoms, 8 k-points, spin-polarised): 14 to 21 s each on 4 vCPUs.", "PBEsol+U search for the lowest filling of the orbitals (20 atoms, 8 k-points, spin-polarised, light settings): 90 s on 4 vCPUs (Intel Xeon).", "r²SCAN+U single point with independent-particle optics (20 atoms, 150 k-points, 113 empty bands, k·p interpolation between the k-points, spin-polarised): 32 min on 16 vCPUs (Intel Xeon).", "Together these used 13 vCPU-hours."]}}